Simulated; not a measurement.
{"formula": "Sr2Ni3PdGe4", "space_group": "P-4m2", "property": "electric field gradients and quadrupole couplings", "method": {"name": "r²SCAN", "program": "our DFT code", "known_error": "In our tests on 74 crystals, 83 quadrupole couplings of various elements lay typically 10% from the measured ones, and within 25% four times in five, though small ones can be far off."}, "notes": ["The gradients are for atoms at rest. Vzz is the tensor's principal value of largest size. A coupling is the size of eQVzz/h, for the isotope's tabulated quadrupole moment Q (Stone, IAEA, INDC(NDS)-0833, 2021). A site's number counts its element's sites in the structure's order.", "The gradient at Pd is what is left of large parts that cancel. In our repeats of gradients over 0.3 × 10²¹ V/m² that passed our other checks, our DFT code's and VASP's sizes differed by over a quarter at 3 of 36 sites of Pd and 12 of 55 of Pt."], "caution": "Some of these results are doubtful; see the notes after them.", "structure": {"cell": {"a": 4.236, "c": 9.935}, "sites": [["Sr", "2g", 0, 0.5, 0.2542], ["Ni", "1a", 0, 0, 0], ["Ni", "2g", 0, 0.5, 0.6198], ["Pd", "1b", 0.5, 0.5, 0], ["Ge", "1c", 0.5, 0.5, 0.5], ["Ge", "1d", 0, 0, 0.5], ["Ge", "2g", 0, 0.5, 0.8703]], "relaxed_in": "r²SCAN", "starting_structure": "a calculated one from the Alexandria database"}, "values": {"sites": {"Sr": {"Vzz_1e21_V_per_m2": 0.98, "asymmetry": 0.09, "isotope": "87Sr", "quadrupole_coupling_size_MHz": 7.21, "highest_NQR_line_MHz": 1.2}, "Ni1": {"Vzz_1e21_V_per_m2": null}, "Ni2": {"Vzz_1e21_V_per_m2": -2.55, "asymmetry": 0.01, "isotope": "61Ni", "quadrupole_coupling_size_MHz": 9.99, "highest_NQR_line_MHz": 5.0}, "Pd": {"Vzz_1e21_V_per_m2": 4.98, "asymmetry": 0.0, "isotope": "105Pd", "quadrupole_coupling_size_MHz": 79.5, "highest_NQR_line_MHz": 23.9}, "Ge1": {"Vzz_1e21_V_per_m2": -9.89, "asymmetry": 0.0, "Vzz_axis": "along c", "isotope": "73Ge", "quadrupole_coupling_size_MHz": 46.9, "highest_NQR_line_MHz": 7.81}, "Ge2": {"Vzz_1e21_V_per_m2": -10.0, "asymmetry": 0.0, "Vzz_axis": "along c", "isotope": "73Ge", "quadrupole_coupling_size_MHz": 47.5, "highest_NQR_line_MHz": 7.92}, "Ge3": {"Vzz_1e21_V_per_m2": 0.98, "asymmetry": 0.8, "Vzz_axis": "at right angles to c", "isotope": "73Ge", "quadrupole_coupling_size_MHz": 4.65, "highest_NQR_line_MHz": 0.732}}}, "ground_state": {"method": "r²SCAN", "program": "our DFT code", "energy_above_hull_meV_per_atom": 45, "magnetic_order": "none"}, "notes_on_the_results": {"notes": ["In 10²¹ V/m², Vzz comes out as −0.12 (asymmetry 0.00) at Ni1. That isn't given as a value, since it changes much with the k-points.", "At Ge3, a coarser mesh of k-points changes the gradient by 9%.", "By Löwdin's projections, Ge1's p orbital along the axis of Vzz holds 1.12 electrons, and the two across it 0.90 each on average; Ge2's p orbital along the axis of Vzz holds 1.12 electrons, and the two across it 0.89 each on average; Ge3's p orbital along the axis of Vzz holds 0.99 electrons, and the two across it 1.02 each on average. These counts move charge from anions to cations, so they compare only between sites with like neighbours, and to about 0.03 electron. In our tests such counts followed large changes of a gradient, but not always those of about 10%.", "The gradient at Ni2 is less sure than the known error says. In our repeats of gradients over 0.3 × 10²¹ V/m² that passed our other checks, our DFT code's and VASP's sizes differed by over a quarter at 17 of 48 sites of Ni and 12 of 44 of Ir, against 4% of all others.", "At Sr, Ni2 and Pd, a coarser mesh of k-points may change the gradient by up to a quarter, or by 0.04 × 10²¹ V/m² where it is small.", "Where the asymmetry is near 1, Vzz's sign and axis say little."]}, "run_times": {"this_property": ["Our DFT code, r²SCAN single point with electric field gradients (10 atoms, 2,250 k-points): 39 s on 16 vCPUs (AMD EPYC).", "Our DFT code, r²SCAN single point with electric field gradients (10 atoms, 1,024 k-points): 81 s on 4 vCPUs (AMD EPYC).", "Our DFT code, r²SCAN single point (10 atoms, 486 k-points): 68 s on 4 vCPUs (AMD EPYC).", "Together these used 20 vCPU-minutes."]}}